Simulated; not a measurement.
{"formula": "C2H4CuN8O2", "space_group": "P-1", "property": "band gap and magnetic moments under pressure", "method": {"name": "r²SCAN+rVV10, from cells of slightly less and more volume with the shape and atoms relaxed, at 0 K", "program": "dft", "known_error": "In our tests of r²SCAN on nine mostly stiff crystals without moments, the gap's dE/d ln V was on average 1.0 eV from the measured one and its dE/dP 7 meV per GPa, though a soft crystal's error per GPa can be many times that, and those tests say nothing of a magnet's slopes."}, "notes": ["Its molecules, chains or layers are only weakly bound to one another, so the modulus, and any slope per GPa, is rough.", "The remaining notes are on the crystal's structure and ground state.", "r²SCAN binds monovalent Cu in oxides too weakly against divalent Cu and the metal, by about 0.1 eV for each Cu atom in our test against measurement. So it makes Cu₂O unstable against CuO and Cu, though the real one is stable.", "Without a U, the gap in r²SCAN+rVV10 of a compound with moments on an open d shell can be several times too narrow.", "r²SCAN+rVV10 can choose the wrong magnetic order, or give one to a crystal that really has none."], "caution": "Some of these results are doubtful; see the notes after them.", "structure": {"cell": {"a": 7.23, "b": 7.407, "c": 7.354, "alpha": 119.35, "beta": 107.62, "gamma": 91.53}, "sites": [["Cu", "2i", 0.1827, 0.4511, 0.2217], ["C", "2i", 0.4014, 0.2424, 0.6339], ["C", "2i", 0.439, 0.7373, 0.1786], ["O", "2i", 0.1816, 0.1956, 0.9477], ["O", "2i", 0.1733, 0.7096, 0.4812], ["N", "2i", 0.1511, 0.1209, 0.3361], ["N", "2i", 0.1504, 0.6421, 0.9325], ["N", "2i", 0.2411, 0.3075, 0.3925], ["N", "2i", 0.2494, 0.0762, 0.4875], ["N", "2i", 0.2567, 0.6238, 0.103], ["N", "2i", 0.2634, 0.7617, 0.9069], ["N", "2i", 0.3992, 0.3888, 0.5786], ["N", "2i", 0.4462, 0.8246, 0.0595], ["H", "2i", 0.0731, 0.0694, 0.8686], ["H", "2i", 0.1992, 0.8462, 0.4889], ["H", "2i", 0.2164, 0.7324, 0.6328], ["H", "2i", 0.3101, 0.1523, -0.0441]], "relaxed_in": "r²SCAN+rVV10", "starting_structure": "a measured one from the Crystallography Open Database"}, "values": {"gap_slope_with_pressure_meV_per_GPa": 6.0, "gap_slope_with_log_volume_eV": -0.18, "least_direct_gap_slope_with_log_volume_eV": -0.21, "log_moment_slope_with_log_volume": 0.0, "hydrostatic_bulk_modulus_GPa": 30.1}, "ground_state": {"method": "r²SCAN+rVV10", "program": "dft", "energy_above_hull_meV_per_atom": 280, "band_gap_eV": 1.58, "magnetic_order": "ferromagnetic", "kind_of_order_is_decided_in_this_method": false}, "notes_on_the_results": {"notes": ["With 2% less and more volume (steps of 0.02 in ln V), and the shape and atoms relaxed, in the same magnetic order, the pressure changes by +0.64 and −0.56 GPa, which is a bulk modulus of 30.1 GPa. Each 1% of volume changes a by 0.42%, b by 0.14% and c by 0.32%, and the angles too.", "The r²SCAN+rVV10 gap changes by +4 meV when squeezed and by −3 meV when stretched, so dE/d ln V is −0.18 eV and dE/dP is 6.0 meV per GPa.", "The least direct gap changes by +5 meV when squeezed and by −4 meV when stretched, so its dE/d ln V is −0.21 eV and its dE/dP is 7.0 meV per GPa.", "The integral of the spin density's size, which is 0.07 μB per atom, changes by 0.00% when squeezed and by −0.01% when stretched, so d ln m/d ln V is 0.00. The net moment doesn't change.", "A slope of under 1 eV in the volume is within the method's error, so even its sign is unsure.", "The remaining notes are on the crystal's structure and ground state.", "The magnetic order is undecided, since the lowest states are too close to rank with confidence.", "The gap depends on the order: in r²SCAN+rVV10 and on the same k-points, another state, with opposed spins and no net moment, has a gap that is 0.09 eV wider."]}, "run_times": {"this_property": ["r²SCAN+rVV10 relaxation in a fixed cell, 11 runs (34 atoms, 5×5×5 k-mesh, spin-polarised): from 35 s (1 step) to 1.9 min (8 steps) on 16 vCPUs (AMD EPYC), summing to 15 min.", "r²SCAN+rVV10 single point with band energies, 3 runs (34 atoms, 5×5×5 k-mesh, spin-polarised): from 28 s (bands at 40 k-points) to 37 s (bands at 39 k-points) on 16 vCPUs (AMD EPYC), summing to 95 s.", "Together these used 4.5 vCPU-hours."]}}